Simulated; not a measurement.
{"formula": "TaRuIrGa", "space_group": "I-4m2", "property": "relaxed structure and formation energy", "method": {"name": "r²SCAN", "program": "dft", "known_error": "On alloys and other crystals with few anions or none in our tests, it missed measured formation enthalpies by 0.05 eV per atom and volumes by 1.5% on average. Its competing phases and elements may have used any of our builds. Put on one zero, their energies agreed within 0.13 meV per atom in nine of ten, but about one magnetic run in fifty ended in another state."}, "notes": ["A learned potential took the relaxation's first steps, and DFT finished it. No distortion of lower symmetry was looked for, except any that an order of spins or orbitals brings, so the crystal may be unstable against one.", "The values with spin–orbit coupling rest on a further run, with no atom moved. All the others leave it out.", "The hull is built from a list of measured and predicted phases of these elements, in the same method. Most of those were relaxed by a learned potential and then loosely by DFT, which in a few left the potential's cell as it was.", "In our tests the cohesive energies of 22 transition metals missed by 0.4 eV per atom on average, and a compound carries its elements' errors in proportion.", "The states at the Fermi level are averaged over about 0.1 eV.", "The formation energy is relative to bcc Ta, hcp Ru, fcc Ir and α-Ga.", "Our list of phases has no other structure of this formula, so none was compared."], "values": {"formation_energy_eV_per_atom": -0.608, "energy_above_hull_meV_per_atom": 48, "cohesive_energy_eV_per_atom": 6.66, "band_gap_eV": 0.0, "states_at_fermi_level_per_eV_per_atom": 0.25, "unenhanced_sommerfeld_coefficient_mJ_per_K2_per_mol_of_atoms": 0.59, "density_g_per_cm3": 15.22, "volume_Å3_per_atom": 14.84, "magnetic_order": "none", "formation_energy_with_spin_orbit_eV_per_atom": -0.606, "band_gap_with_spin_orbit_eV": 0.0, "states_at_fermi_level_with_spin_orbit_per_eV_per_atom": 0.26, "dimensions_of_bonding": 3, "is_polar": false, "nearest_neighbours_Å": {"Ru–Ga": 2.7, "Ta–Ir": 2.7, "Ta–Ru": 2.7}, "neighbours": {"Ta": "4 Ru at 2.70 Å, 4 Ir at 2.70 Å and 4 Ga at 2.93 Å [cuboctahedron]", "Ru": "4 Ta at 2.70 Å, 4 Ga at 2.70 Å and 4 Ir at 2.93 Å [cuboctahedron]", "Ir": "4 Ta at 2.70 Å, 4 Ga at 2.70 Å and 4 Ru at 2.93 Å [cuboctahedron]", "Ga": "4 Ru at 2.70 Å, 4 Ir at 2.70 Å and 4 Ta at 2.93 Å [cuboctahedron]"}, "lowest_mixture_of_other_formulas": [{"formula": "Ir2TaGa", "space_group": "I4/mmm", "share_of_atoms": 0.5, "formation_energy_eV_per_atom": -0.657, "structure_is_from": "Alexandria"}, {"formula": "Ru2TaGa", "space_group": "Fm-3m", "share_of_atoms": 0.5, "formation_energy_eV_per_atom": -0.656, "structure_is_from": "the Materials Project"}], "energy_above_that_mixture_meV_per_atom": 48}, "structure": {"cell": {"a": 4.147, "c": 6.904}, "sites": [["Ta", "2a", 0, 0, 0], ["Ru", "2c", 0, 0.5, 0.25], ["Ir", "2d", 0, 0.5, 0.75], ["Ga", "2b", 0, 0, 0.5]], "relaxed_in": "r²SCAN", "before_relaxation": {"source": "a calculated one from the Alexandria database", "space_group": "I-4m2", "cell": {"a": 4.173, "c": 6.984}, "sites": [["Ta", "2a", 0, 0, 0], ["Ru", "2c", 0, 0.5, 0.25], ["Ir", "2d", 0, 0.5, 0.75], ["Ga", "2b", 0, 0, 0.5]]}}, "notes_on_the_results": {"notes": ["No lower state came from starting with parallel or opposed spins."]}, "run_times": {"relaxation_and_ground_state": ["The learned potential PET-MAD, first guess at the structure, which DFT may not use (4 atoms): 11 s on 4 vCPUs (Intel Xeon).", "r²SCAN single point, 8 runs: from 6 s (4 atoms, 600 k-points, light settings) to 36 s (8 atoms, 300 k-points, spin-polarised, light settings) on 4 vCPUs (AMD EPYC), summing to 2.0 min.", "r²SCAN relaxation (4 atoms, 9×9×9 k-mesh, 5 steps): 10 s on 4 vCPUs (AMD EPYC).", "r²SCAN relaxation (4 atoms, 3,888 k-points, 4 steps): 14 s on 16 vCPUs (AMD EPYC).", "r²SCAN single point with band energies (4 atoms, 800 k-points, bands at 301 k-points): 15 s on 4 vCPUs (AMD EPYC).", "r²SCAN single point with density of states (4 atoms, 14×14×14 k-mesh): 20 s on 4 vCPUs (AMD EPYC).", "r²SCAN+SOC single point with density of states (4 atoms, 14×14×14 k-mesh): 19 s on 16 vCPUs (AMD EPYC).", "Together these used 21 vCPU-minutes."]}}